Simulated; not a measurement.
{"material": "AuCu on 3C-SiC(110)", "family": "contacts to silicon carbide", "design": {"semiconductor": "3C-SiC", "face": "(110)", "contact": "AuCu"}, "name": "AuCu on 3C-SiC(110)", "semiconductor": "3C-SiC", "semiconductor_face": "(110)", "contact": "AuCu", "contact_structure": "relaxed from COD 9004223", "contact_space_group": "P4/mmm", "spin": "none, so any magnetic order is left out", "terminating_element": null, "segregated_element": null, "method": "Periodic cells of alternating semiconductor and contact, each with two interfaces and its own orientation of the contact, which takes the strain. The learned potential PET-MAD chose each cell's endings and arrangement. Our DFT code then relaxed all but the semiconductor's middle in r²SCAN (PAW, 480 eV). A barrier joins r²SCAN's Fermi level to the bulk's HSE06 band edges through the electrostatic potential in that middle, with spin–orbit coupling in the valence edge. It and the interface energy are means of the cell's two interfaces. The interface energy is against the bulk semiconductor and the strained contact, whose strain energy is the learned potential's, at the chemical potentials given, which are in the middle of any range that is left free, and against the pure element for any added atoms. That with no reservoir has each cell at the potentials that favour it least, of those that the two crystals allow. A relaxation has settled once its forces are under 0.12 eV/Å and the next step promises under 0.03 eV, or once they are under 0.35 eV/Å and two steps have gained under 0.03 eV.", "check_against_measurements": {"summary": "This method failed its comparison with measurements on such contacts. Against 8 published barriers of cleanly laid or reacted contacts on bare 6H-SiC, it was 0.39 eV off (root mean square), and 0.18 eV too high on average. Seven more, on oxygen-covered 3C-SiC, were 0.71 eV too low. Over all 15, the difference between two contacts was 0.51 eV off, which is worse than the 0.41 eV of predicting none, and had the right sign in only 12 of 23 pairs that differ by 0.2 eV or more. Most compounds, and interface energies, are unchecked. The calculated gaps are 0.11 to 0.14 eV under the measured ones in Hara's thesis (Kyoto University). So these values are this method's, and aren't known to be a real contact's.", "properties": {}}, "notes": ["every interface is clean and at 0 K; the search lets the outer 3 to 4 Å of each crystal mix, which for a reactive metal can take up most or all of the contact, as that may be only 11 Å thick", "the search is short and can miss the lowest arrangement, and the barriers have no image lowering or band bending", "the k-mesh is shifted to leave out the zone's centre, so states at a band's very edge aren't sampled; a negative barrier means that the Fermi level lies in the band, and its size is rough", "VASP supplied the band edges' small steps from the k-mesh to the true extrema, and the spin–orbit shift"], "electron_barrier_eV": 0.84, "hole_barrier_eV": 1.38, "hse06_band_gap_eV": 2.22, "interface_energy_J_per_m2": 2.06, "interface_energy_with_no_reservoir_J_per_m2": 2.06, "values_are": "means over the cells", "cells_without_a_result": 0, "barrier_standard_error_eV": 0.14, "barrier_standard_error_is": "from the 0.27 eV by which such a contact's cells usually scatter", "chemical_potentials_against_the_elements_eV": {"Si": -0.36, "C": -0.36, "Au": -0.06, "Cu": -0.06}, "cells": [{"contact_face": "(101)", "contact_strains_percent": [6.7, -3.8], "area_angstrom2": 26.8, "formula": "C24Au14Cu14Si24", "electron_barrier_eV": 0.86, "hole_barrier_eV": 1.36, "interface_energy_J_per_m2": 1.92, "k_mesh": [6, 6, 1], "largest_force_eV_per_angstrom": 0.035, "relaxation_settled": true, "thickest_mixed_layer_angstrom": 0.0, "contact_atoms": 28, "contact_atoms_over_3.6_angstrom_from_the_semiconductors": 20, "structure_from_the_learned_potential": {"lattice_angstrom": [[3.079, 4.354, 0.0], [-3.079, 4.354, 0.0], [-1.539, -1.894, 34.188]], "species": ["Cu", "Cu", "Au", "Au", "Au", "Au", "Cu", "Cu", "C", "C", "Si", "Si", "Si", "Si", "C", "C", "Si", "C", "Si", "C", "Si", "C", "Si", "C", "Si", "C", "Si", "C", "Si", "C", "Si", "C", "Si", "C", "Si", "C", "Si", "C", "Si", "C", "Si", "C", "Si", "C", "Si", "C", "Si", "C", "C", "C", "Si", "Si", "Si", "Si", "C", "C", "Cu", "Cu", "Au", "Au", "Au", "Au", "Cu", "Cu", "Au", "Au", "Cu", "Cu", "Au", "Au", "Cu", "Cu", "Au", "Au", "Cu", "Cu"], "cartesian_positions_angstrom": [[0.001, 5.74, -12.817], [0.001, 1.386, -12.817], [-1.537, 3.562, -12.696], [1.542, 3.562, -12.696], [1.537, 5.618, -10.645], [-1.541, 5.618, -10.645], [-0.003, 7.859, -10.417], [-0.003, 3.506, -10.417], [-0.003, 7.599, -8.426], [-0.003, 3.244, -8.426], [1.537, 2.254, -8.384], [-1.542, 2.254, -8.383], [-0.003, 0.009, -6.955], [-0.003, 4.363, -6.956], [1.536, 5.427, -6.923], [-1.543, 5.428, -6.924], [-1.541, 6.536, -5.386], [-0.001, 7.623, -5.39], [-1.541, 2.182, -5.386], [-0.002, 3.27, -5.39], [-3.079, 4.354, -3.848], [-1.539, 5.442, -3.848], [0.0, 4.354, -3.848], [1.539, 5.442, -3.848], [-1.539, 6.531, -2.309], [0.0, 7.619, -2.309], [-1.539, 2.177, -2.309], [0.0, 3.265, -2.309], [-3.079, 4.354, -0.77], [-1.539, 5.442, -0.77], [0.0, 4.354, -0.77], [1.539, 5.442, -0.77], [-1.539, 6.531, 0.77], [0.0, 7.619, 0.77], [-1.539, 2.177, 0.77], [0.0, 3.265, 0.77], [-3.079, 4.354, 2.309], [-1.539, 5.442, 2.309], [0.0, 4.354, 2.309], [1.539, 5.442, 2.309], [-1.539, 6.531, 3.848], [0.0, 7.619, 3.848], [-1.539, 2.177, 3.848], [0.0, 3.265, 3.848], [-3.079, 4.359, 5.387], [-1.54, 5.446, 5.388], [-0.001, 4.359, 5.387], [1.539, 5.446, 5.389], [-0.001, 3.249, 6.923], [-0.001, 7.603, 6.922], [-1.54, 2.185, 6.956], [1.538, 2.185, 6.955], [-0.0, 0.073, 8.385], [-0.001, 4.426, 8.385], [1.538, 5.417, 8.424], [-1.54, 5.418, 8.424], [-1.541, 5.685, 10.414], [1.537, 5.685, 10.414], [-0.004, 7.798, 10.644], [-0.004, 3.444, 10.644], [0.002, 5.758, 12.694], [0.001, 1.404, 12.694], [1.54, 3.579, 12.818], [-1.539, 3.579, 12.818], [0.001, 3.833, 14.947], [0.001, 8.187, 14.947], [1.54, 6.009, 14.888], [-1.538, 6.009, 14.888], [0.002, 1.767, 17.094], [0.002, 6.121, 17.094], [1.54, 3.947, 17.094], [-1.538, 3.947, 17.094], [0.002, -0.384, 19.24], [0.002, 3.969, 19.24], [1.54, 1.793, 19.3], [-1.538, 1.793, 19.3]]}, "structure_relaxed_in_r2scan": {"lattice_angstrom": [[3.079, 4.354, 0.0], [-3.079, 4.354, 0.0], [-1.539, -1.863, 34.127]], "species": ["Cu", "Cu", "Au", "Au", "Au", "Au", "Cu", "Cu", "C", "C", "Si", "Si", "Si", "Si", "C", "C", "Si", "C", "Si", "C", "Si", "C", "Si", "C", "Si", "C", "Si", "C", "Si", "C", "Si", "C", "Si", "C", "Si", "C", "Si", "C", "Si", "C", "Si", "C", "Si", "C", "Si", "C", "Si", "C", "C", "C", "Si", "Si", "Si", "Si", "C", "C", "Cu", "Cu", "Au", "Au", "Au", "Au", "Cu", "Cu", "Au", "Au", "Cu", "Cu", "Au", "Au", "Cu", "Cu", "Au", "Au", "Cu", "Cu"], "cartesian_positions_angstrom": [[0.001, 5.697, -12.795], [0.001, 1.344, -12.795], [-1.538, 3.524, -12.65], [1.54, 3.524, -12.65], [1.539, 5.604, -10.612], [-1.539, 5.604, -10.612], [0.0, 7.843, -10.386], [-0.0, 3.489, -10.386], [0.0, 7.586, -8.394], [0.0, 3.232, -8.394], [1.539, 2.253, -8.389], [-1.539, 2.253, -8.389], [0.0, 0.015, -6.943], [-0.0, 4.369, -6.943], [1.54, 5.428, -6.926], [-1.539, 5.429, -6.926], [-1.54, 6.539, -5.388], [-0.0, 7.623, -5.388], [-1.539, 2.185, -5.388], [-0.0, 3.27, -5.388], [-3.079, 4.354, -3.848], [-1.539, 5.442, -3.848], [0.0, 4.354, -3.848], [1.539, 5.442, -3.848], [-1.539, 6.531, -2.309], [0.0, 7.619, -2.309], [-1.539, 2.177, -2.309], [0.0, 3.265, -2.309], [-3.079, 4.354, -0.77], [-1.539, 5.442, -0.77], [0.0, 4.354, -0.77], [1.539, 5.442, -0.77], [-1.539, 6.531, 0.77], [0.0, 7.619, 0.77], [-1.539, 2.177, 0.77], [0.0, 3.265, 0.77], [-3.079, 4.354, 2.309], [-1.539, 5.442, 2.309], [0.0, 4.354, 2.309], [1.539, 5.442, 2.309], [-1.539, 6.531, 3.848], [0.0, 7.619, 3.848], [-1.539, 2.177, 3.848], [0.0, 3.265, 3.848], [-3.079, 4.361, 5.389], [-1.539, 5.446, 5.389], [-0.0, 4.36, 5.389], [1.539, 5.446, 5.39], [-0.0, 3.247, 6.928], [-0.0, 7.601, 6.928], [-1.54, 2.188, 6.946], [1.539, 2.187, 6.946], [-0.0, 0.071, 8.39], [-0.0, 4.425, 8.39], [1.539, 5.403, 8.396], [-1.54, 5.402, 8.396], [-1.54, 5.675, 10.386], [1.539, 5.675, 10.386], [-0.0, 7.792, 10.626], [-0.0, 3.439, 10.626], [0.0, 5.716, 12.655], [0.0, 1.362, 12.655], [1.54, 3.533, 12.816], [-1.539, 3.533, 12.816], [0.001, 3.839, 14.94], [0.001, 8.192, 14.94], [1.54, 6.014, 14.856], [-1.538, 6.014, 14.856], [0.001, 1.783, 17.074], [0.001, 6.136, 17.074], [1.54, 3.964, 17.072], [-1.538, 3.964, 17.072], [0.001, -0.359, 19.206], [0.001, 3.995, 19.206], [1.54, 1.818, 19.285], [-1.538, 1.818, 19.285]]}}, {"contact_face": "(101)", "contact_strains_percent": [6.7, -3.8], "area_angstrom2": 40.2, "formula": "C36Au21Cu21Si36", "electron_barrier_eV": 0.83, "hole_barrier_eV": 1.39, "interface_energy_J_per_m2": 2.16, "k_mesh": [6, 4, 1], "largest_force_eV_per_angstrom": 0.099, "relaxation_settled": true, "thickest_mixed_layer_angstrom": 0.0, "contact_atoms": 42, "contact_atoms_over_3.6_angstrom_from_the_semiconductors": 30, "structure_from_the_learned_potential": {"lattice_angstrom": [[3.079, 4.354, 0.0], [-6.157, 4.354, 0.0], [1.926, -2.022, 34.051]], "species": ["Au", "Cu", "Cu", "Cu", "Au", "Au", "Cu", "Au", "Au", "Cu", "Cu", "Au", "C", "Si", "C", "C", "Si", "Si", "Si", "Si", "Si", "C", "C", "C", "Si", "C", "Si", "C", "Si", "C", "Si", "C", "Si", "C", "Si", "C", "Si", "C", "Si", "C", "Si", "C", "Si", "C", "Si", "C", "Si", "C", "Si", "C", "Si", "C", "Si", "C", "Si", "C", "Si", "C", "Si", "C", "Si", "C", "Si", "C", "Si", "C", "Si", "C", "Si", "C", "Si", "C", "C", "C", "C", "Si", "Si", "Si", "Si", "Si", "C", "C", "Si", "C", "Au", "Cu", "Cu", "Au", "Au", "Cu", "Au", "Au", "Cu", "Cu", "Cu", "Au", "Au", "Au", "Au", "Cu", "Cu", "Cu", "Au", "Au", "Au", "Cu", "Cu", "Cu", "Au", "Au", "Au", "Cu", "Cu", "Cu"], "cartesian_positions_angstrom": [[-0.265, 4.651, -12.874], [2.274, 4.02, -12.654], [-1.921, 2.621, -12.696], [-3.005, 5.239, -12.617], [-1.455, 7.475, -12.606], [0.71, 1.876, -12.624], [-3.615, 6.864, -10.622], [1.346, 5.472, -10.583], [-1.431, 5.453, -10.51], [-0.004, 3.215, -10.445], [-3.049, 3.486, -10.418], [-5.295, 4.79, -10.147], [-3.063, 7.606, -8.492], [1.51, 2.236, -8.416], [-0.01, 3.242, -8.421], [-3.086, 3.242, -8.411], [-1.55, 2.251, -8.383], [-1.532, 6.579, -8.381], [0.001, 0.004, -6.962], [-0.003, 4.361, -6.954], [-3.078, 4.36, -6.944], [1.541, 5.42, -6.926], [-4.611, 5.436, -6.925], [-1.544, 5.427, -6.909], [-1.538, 6.535, -5.383], [-3.079, 3.267, -5.388], [-4.619, 6.538, -5.387], [-3.077, 7.625, -5.4], [-1.539, 2.179, -5.388], [-0.002, 3.269, -5.392], [-3.079, 4.354, -3.848], [-1.539, 5.442, -3.848], [-6.157, 4.354, -3.848], [-4.618, 5.442, -3.848], [0.0, 4.354, -3.848], [-1.539, 1.088, -3.848], [-1.539, 6.531, -2.309], [-3.079, 3.265, -2.309], [-4.618, 6.531, -2.309], [-3.079, 7.619, -2.309], [-1.539, 2.177, -2.309], [0.0, 3.265, -2.309], [-3.079, 4.354, -0.77], [-1.539, 5.442, -0.77], [-6.157, 4.354, -0.77], [-4.618, 5.442, -0.77], [0.0, 4.354, -0.77], [-1.539, 1.088, -0.77], [-1.539, 6.531, 0.77], [-3.079, 3.265, 0.77], [-4.618, 6.531, 0.77], [-3.079, 7.619, 0.77], [-1.539, 2.177, 0.77], [0.0, 3.265, 0.77], [-3.079, 4.354, 2.309], [-1.539, 5.442, 2.309], [-6.157, 4.354, 2.309], [-4.618, 5.442, 2.309], [0.0, 4.354, 2.309], [-1.539, 1.088, 2.309], [-1.539, 6.531, 3.848], [-3.079, 3.265, 3.848], [-4.618, 6.531, 3.848], [-3.079, 7.619, 3.848], [-1.539, 2.177, 3.848], [0.0, 3.265, 3.848], [-3.08, 4.359, 5.388], [-1.539, 5.447, 5.4], [-6.155, 4.355, 5.388], [-4.619, 5.445, 5.391], [0.0, 4.358, 5.383], [-1.539, 1.089, 5.387], [-0.004, 3.25, 6.909], [-3.071, 3.257, 6.925], [-3.076, 7.596, 6.927], [-1.538, 2.182, 6.944], [-1.539, 6.534, 6.963], [1.536, 2.183, 6.955], [0.008, 4.4, 8.382], [-0.009, 0.07, 8.386], [1.533, 5.415, 8.41], [-4.627, 5.417, 8.423], [-3.109, 4.41, 8.417], [-1.525, 5.426, 8.494], [-0.686, 6.963, 10.143], [-1.509, 1.324, 10.413], [-4.613, 5.412, 10.446], [0.108, 3.286, 10.514], [-3.268, 7.673, 10.596], [-2.088, 4.685, 10.626], [-3.9, 4.062, 12.622], [0.102, 5.311, 12.599], [-1.454, 3.073, 12.625], [-0.358, 0.511, 12.686], [-2.329, 6.193, 12.662], [1.314, 2.53, 12.878], [-1.679, 4.714, 14.803], [-2.684, 7.686, 14.832], [-0.602, 1.942, 14.911], [-4.193, 5.444, 14.934], [0.92, 4.169, 14.889], [-3.223, 2.533, 14.748], [-3.551, 3.995, 17.014], [1.6, 2.695, 17.019], [0.582, 5.641, 17.049], [0.079, 0.49, 17.026], [-0.95, 3.483, 17.037], [-2.037, 6.2, 17.005], [-2.425, 7.753, 19.19], [-0.352, 2.021, 19.156], [-1.394, 4.852, 19.25], [1.192, 4.234, 19.173], [-2.934, 2.682, 19.312], [-3.936, 5.518, 19.103]]}, "structure_relaxed_in_r2scan": {"lattice_angstrom": [[3.079, 4.354, 0.0], [-6.157, 4.354, 0.0], [1.906, -2.151, 34.023]], "species": ["Au", "Cu", "Cu", "Cu", "Au", "Au", "Cu", "Au", "Au", "Cu", "Cu", "Au", "C", "Si", "C", "C", "Si", "Si", "Si", "Si", "Si", "C", "C", "C", "Si", "C", "Si", "C", "Si", "C", "Si", "C", "Si", "C", "Si", "C", "Si", "C", "Si", "C", "Si", "C", "Si", "C", "Si", "C", "Si", "C", "Si", "C", "Si", "C", "Si", "C", "Si", "C", "Si", "C", "Si", "C", "Si", "C", "Si", "C", "Si", "C", "Si", "C", "Si", "C", "Si", "C", "C", "C", "C", "Si", "Si", "Si", "Si", "Si", "C", "C", "Si", "C", "Au", "Cu", "Cu", "Au", "Au", "Cu", "Au", "Au", "Cu", "Cu", "Cu", "Au", "Au", "Au", "Au", "Cu", "Cu", "Cu", "Au", "Au", "Au", "Cu", "Cu", "Cu", "Au", "Au", "Au", "Cu", "Cu", "Cu"], "cartesian_positions_angstrom": [[-0.2, 4.843, -12.878], [2.382, 4.25, -12.732], [-1.876, 2.791, -12.658], [-3.018, 5.358, -12.602], [-1.43, 7.549, -12.548], [0.739, 2.177, -12.757], [-3.309, 7.482, -10.463], [1.506, 5.476, -10.574], [-1.47, 5.468, -10.493], [0.007, 3.314, -10.42], [-2.995, 3.383, -10.368], [-4.795, 5.221, -10.417], [-3.103, 7.557, -8.414], [1.513, 2.218, -8.385], [-0.019, 3.215, -8.395], [-3.097, 3.209, -8.374], [-1.556, 2.233, -8.382], [-1.56, 6.581, -8.37], [-0.016, -0.01, -6.951], [-0.014, 4.353, -6.943], [-3.092, 4.356, -6.932], [1.528, 5.411, -6.924], [-4.634, 5.41, -6.913], [-1.553, 5.415, -6.91], [-1.546, 6.532, -5.382], [-3.085, 3.261, -5.383], [-4.626, 6.53, -5.386], [-3.086, 7.614, -5.389], [-1.545, 2.178, -5.387], [-0.006, 3.262, -5.387], [-3.079, 4.354, -3.848], [-1.539, 5.442, -3.848], [-6.157, 4.354, -3.848], [-4.618, 5.442, -3.848], [0.0, 4.354, -3.848], [-1.539, 1.088, -3.848], [-1.539, 6.531, -2.309], [-3.079, 3.265, -2.309], [-4.618, 6.531, -2.309], [-3.079, 7.619, -2.309], [-1.539, 2.177, -2.309], [0.0, 3.265, -2.309], [-3.079, 4.354, -0.77], [-1.539, 5.442, -0.77], [-6.157, 4.354, -0.77], [-4.618, 5.442, -0.77], [0.0, 4.354, -0.77], [-1.539, 1.088, -0.77], [-1.539, 6.531, 0.77], [-3.079, 3.265, 0.77], [-4.618, 6.531, 0.77], [-3.079, 7.619, 0.77], [-1.539, 2.177, 0.77], [0.0, 3.265, 0.77], [-3.079, 4.354, 2.309], [-1.539, 5.442, 2.309], [-6.157, 4.354, 2.309], [-4.618, 5.442, 2.309], [0.0, 4.354, 2.309], [-1.539, 1.088, 2.309], [-1.539, 6.531, 3.848], [-3.079, 3.265, 3.848], [-4.618, 6.531, 3.848], [-3.079, 7.619, 3.848], [-1.539, 2.177, 3.848], [0.0, 3.265, 3.848], [-3.087, 4.353, 5.385], [-1.547, 5.436, 5.39], [-6.162, 4.354, 5.387], [-4.624, 5.438, 5.388], [-0.006, 4.356, 5.38], [-1.545, 1.083, 5.383], [-0.013, 3.236, 6.906], [-3.096, 3.231, 6.911], [-3.09, 7.586, 6.923], [-1.552, 2.178, 6.93], [-1.557, 6.517, 6.954], [1.526, 2.174, 6.943], [-0.018, 4.404, 8.362], [-0.017, 0.05, 8.387], [1.522, 5.385, 8.372], [-4.637, 5.388, 8.394], [-3.106, 4.388, 8.387], [-1.563, 5.374, 8.419], [-0.228, 7.32, 10.383], [-1.456, 1.179, 10.371], [-4.612, 5.442, 10.423], [0.081, 3.253, 10.464], [-3.119, 7.604, 10.558], [-1.801, 5.2, 10.481], [-3.87, 4.265, 12.745], [0.096, 5.28, 12.542], [-1.473, 3.065, 12.561], [-0.336, 0.558, 12.621], [-2.247, 6.35, 12.726], [1.343, 2.6, 12.853], [-1.72, 4.688, 14.75], [-2.701, 7.797, 14.86], [-0.634, 1.978, 14.85], [-4.205, 5.572, 15.001], [0.883, 4.209, 14.87], [-3.27, 2.502, 14.681], [-3.572, 3.959, 16.965], [1.63, 2.842, 17.018], [0.569, 5.683, 17.03], [0.109, 0.654, 17.014], [-0.944, 3.504, 16.992], [-2.068, 6.159, 16.962], [-2.408, 7.816, 19.117], [-0.311, 2.112, 19.157], [-1.371, 4.855, 19.224], [1.237, 4.334, 19.168], [-2.92, 2.681, 19.328], [-3.914, 5.592, 18.988]]}}, {"contact_face": "(101)", "contact_strains_percent": [4.5, -1.8], "area_angstrom2": 67.0, "formula": "C65Au30Cu30Si65", "electron_barrier_eV": 0.82, "hole_barrier_eV": 1.4, "interface_energy_J_per_m2": 2.15, "k_mesh": [6, 2, 1], "largest_force_eV_per_angstrom": 0.098, "relaxation_settled": true, "thickest_mixed_layer_angstrom": 0.0, "contact_atoms": 60, "contact_atoms_over_3.6_angstrom_from_the_semiconductors": 40, "structure_from_the_learned_potential": {"lattice_angstrom": [[3.079, 4.354, 0.0], [-9.236, 8.707, 0.0], [3.888, -2.699, 33.721]], "species": ["Cu", "Cu", "Au", "Cu", "Cu", "Au", "Au", "Au", "Cu", "Au", "Au", "Au", "Cu", "Cu", "Au", "Au", "Au", "Cu", "Cu", "Cu", "C", "C", "Si", "C", "Si", "C", "Si", "Si", "C", "Si", "Si", "Si", "C", "Si", "C", "C", "Si", "C", "Si", "C", "Si", "C", "Si", "C", "Si", "C", "Si", "C", "Si", "C", "Si", "C", "Si", "C", "Si", "C", "Si", "C", "Si", "C", "Si", "C", "Si", "C", "Si", "C", "Si", "C", "Si", "C", "Si", "C", "Si", "C", "Si", "C", "Si", "C", "Si", "C", "Si", "C", "Si", "C", "Si", "C", "Si", "C", "Si", "C", "Si", "C", "Si", "C", "Si", "C", "Si", "C", "Si", "C", "Si", "C", "Si", "C", "Si", "C", "Si", "C", "Si", "C", "Si", "C", "Si", "C", "Si", "C", "Si", "C", "Si", "C", "Si", "Si", "Si", "Si", "Si", "C", "C", "C", "C", "C", "C", "C", "C", "C", "C", "Si", "Si", "Si", "Si", "Si", "Si", "Si", "Si", "Si", "C", "C", "Si", "C", "C", "C", "Au", "Au", "Cu", "Cu", "Cu", "Au", "Cu", "Cu", "Au", "Au", "Cu", "Cu", "Cu", "Au", "Au", "Cu", "Au", "Au", "Cu", "Au", "Au", "Au", "Au", "Au", "Au", "Cu", "Cu", "Cu", "Cu", "Cu", "Au", "Au", "Au", "Au", "Au", "Cu", "Cu", "Cu", "Cu", "Cu"], "cartesian_positions_angstrom": [[-0.032, 5.736, -12.698], [-6.922, 8.989, -12.854], [-3.271, 6.019, -13.015], [0.969, 3.256, -12.693], [-5.914, 6.593, -12.77], [2.661, 5.282, -12.592], [-4.206, 8.656, -12.748], [-5.552, 11.306, -12.852], [-1.474, 8.02, -12.564], [-1.747, 3.605, -12.704], [-1.778, 5.686, -10.669], [-7.223, 10.51, -10.764], [-4.428, 10.209, -10.644], [-0.507, 2.565, -10.529], [-4.685, 5.517, -10.611], [-6.022, 8.073, -10.533], [0.854, 4.84, -10.231], [-5.836, 12.881, -10.228], [-3.258, 7.94, -10.366], [-3.082, 3.38, -10.43], [-6.143, 12.004, -8.452], [-3.092, 3.248, -8.417], [-4.63, 10.959, -8.397], [-3.105, 7.59, -8.408], [1.568, 2.264, -8.406], [-6.158, 7.585, -8.388], [-4.624, 6.573, -8.367], [-1.587, 2.226, -8.415], [-0.002, 3.241, -8.486], [-1.555, 6.609, -8.395], [0.003, 0.021, -6.948], [-3.081, 8.712, -6.946], [-7.699, 9.804, -6.936], [-6.157, 8.732, -6.943], [-1.538, 5.416, -6.931], [1.538, 5.44, -6.927], [-0.005, 4.358, -6.966], [-4.616, 9.79, -6.928], [-3.076, 4.347, -6.949], [-4.61, 5.412, -6.906], [-4.614, 10.894, -5.384], [-6.152, 7.628, -5.393], [-1.534, 6.526, -5.394], [-3.08, 3.264, -5.383], [-4.617, 6.53, -5.384], [-3.076, 7.616, -5.388], [-7.693, 10.901, -5.384], [-6.151, 11.989, -5.392], [-1.536, 2.185, -5.384], [0.003, 3.273, -5.406], [-6.157, 8.708, -3.848], [-4.618, 9.796, -3.848], [-3.079, 4.354, -3.848], [-1.539, 5.442, -3.848], [-3.079, 8.708, -3.848], [-4.618, 5.442, -3.848], [-9.236, 8.708, -3.848], [-7.696, 9.796, -3.848], [0.0, 4.354, -3.848], [1.539, 5.442, -3.848], [-4.618, 10.884, -2.309], [-6.157, 7.619, -2.309], [-1.539, 6.531, -2.309], [-3.079, 3.265, -2.309], [-4.618, 6.531, -2.309], [-3.079, 7.619, -2.309], [-7.696, 10.884, -2.309], [-6.157, 11.973, -2.309], [-1.539, 2.177, -2.309], [0.0, 3.265, -2.309], [-6.157, 8.708, -0.77], [-4.618, 9.796, -0.77], [-3.079, 4.354, -0.77], [-1.539, 5.442, -0.77], [-3.079, 8.708, -0.77], [-4.618, 5.442, -0.77], [-9.236, 8.708, -0.77], [-7.696, 9.796, -0.77], [0.0, 4.354, -0.77], [1.539, 5.442, -0.77], [-4.618, 10.884, 0.77], [-6.157, 7.619, 0.77], [-1.539, 6.531, 0.77], [-3.079, 3.265, 0.77], [-4.618, 6.531, 0.77], [-3.079, 7.619, 0.77], [-7.696, 10.884, 0.77], [-6.157, 11.973, 0.77], [-1.539, 2.177, 0.77], [0.0, 3.265, 0.77], [-6.157, 8.708, 2.309], [-4.618, 9.796, 2.309], [-3.079, 4.354, 2.309], [-1.539, 5.442, 2.309], [-3.079, 8.708, 2.309], [-4.618, 5.442, 2.309], [-9.236, 8.708, 2.309], [-7.696, 9.796, 2.309], [0.0, 4.354, 2.309], [1.539, 5.442, 2.309], [-4.618, 10.884, 3.848], [-6.157, 7.619, 3.848], [-1.539, 6.531, 3.848], [-3.079, 3.265, 3.848], [-4.618, 6.531, 3.848], [-3.079, 7.619, 3.848], [-7.696, 10.884, 3.848], [-6.157, 11.973, 3.848], [-1.539, 2.177, 3.848], [0.0, 3.265, 3.848], [-6.152, 8.698, 5.396], [-4.618, 9.789, 5.385], [-3.082, 4.343, 5.401], [-1.548, 5.439, 5.386], [-3.078, 8.697, 5.406], [-4.616, 5.434, 5.383], [-9.232, 8.712, 5.39], [-7.687, 9.794, 5.386], [0.001, 4.364, 5.389], [1.545, 5.448, 5.388], [1.541, 2.192, 6.922], [-1.536, 2.185, 6.931], [-4.61, 10.892, 6.922], [-4.62, 6.523, 6.927], [-1.538, 6.517, 6.941], [0.0, 3.277, 6.92], [-6.151, 11.982, 6.929], [-6.151, 7.621, 6.934], [-3.082, 3.26, 6.941], [-3.076, 7.602, 6.948], [-7.684, 9.786, 8.449], [-4.619, 9.783, 8.459], [1.556, 5.435, 8.462], [-4.615, 5.411, 8.463], [-1.551, 5.411, 8.483], [0.011, 4.37, 8.488], [0.013, 0.013, 8.495], [-6.152, 8.711, 8.498], [-3.086, 4.344, 8.512], [-3.084, 8.703, 8.513], [1.546, 2.248, 9.916], [-4.612, 10.961, 9.916], [-1.526, 2.269, 9.916], [-4.63, 6.586, 9.924], [-6.154, 7.594, 9.96], [-6.153, 11.939, 9.953], [-1.548, 6.583, 9.956], [0.017, 3.265, 9.966], [-3.087, 7.572, 9.988], [-3.082, 3.232, 10.001], [-1.661, 5.573, 12.235], [-4.715, 5.494, 12.111], [0.207, 3.738, 11.901], [-6.174, 12.286, 11.928], [-6.093, 7.891, 11.938], [-7.629, 9.978, 12.185], [-3.264, 7.814, 12.013], [-0.035, 7.779, 11.998], [-4.631, 10.088, 12.213], [-1.29, 1.466, 12.189], [-2.38, 6.9, 14.354], [-1.056, 3.717, 14.165], [-4.737, 12.058, 14.138], [1.678, 3.546, 14.229], [-5.014, 7.244, 14.304], [-3.301, 9.265, 14.335], [-3.598, 4.498, 14.485], [0.253, 6.084, 14.398], [0.122, 1.329, 14.43], [-6.116, 9.79, 14.562], [-1.466, 5.446, 16.441], [-2.395, 8.254, 16.654], [-3.761, 10.812, 16.456], [-7.966, 9.028, 16.569], [-0.031, 2.929, 16.532], [-4.098, 6.17, 16.557], [-5.193, 8.561, 16.66], [-6.546, 11.336, 16.583], [1.516, 5.091, 16.548], [0.281, 7.482, 16.632], [-3.068, 4.848, 18.651], [-4.109, 7.609, 18.868], [-5.399, 10.202, 18.762], [-6.616, 12.764, 18.812], [1.458, 6.649, 18.857], [-2.696, 9.894, 18.781], [-6.881, 7.978, 18.834], [-8.108, 10.522, 18.689], [-0.219, 4.595, 18.601], [-1.391, 6.942, 18.739]]}, "structure_relaxed_in_r2scan": {"lattice_angstrom": [[3.079, 4.354, 0.0], [-9.236, 8.707, 0.0], [3.887, -2.647, 33.64]], "species": ["Cu", "Cu", "Au", "Cu", "Cu", "Au", "Au", "Au", "Cu", "Au", "Au", "Au", "Cu", "Cu", "Au", "Au", "Au", "Cu", "Cu", "Cu", "C", "C", "Si", "C", "Si", "C", "Si", "Si", "C", "Si", "Si", "Si", "C", "Si", "C", "C", "Si", "C", "Si", "C", "Si", "C", "Si", "C", "Si", "C", "Si", "C", "Si", "C", "Si", "C", "Si", "C", "Si", "C", "Si", "C", "Si", "C", "Si", "C", "Si", "C", "Si", "C", "Si", "C", "Si", "C", "Si", "C", "Si", "C", "Si", "C", "Si", "C", "Si", "C", "Si", "C", "Si", "C", "Si", "C", "Si", "C", "Si", "C", "Si", "C", "Si", "C", "Si", "C", "Si", "C", "Si", "C", "Si", "C", "Si", "C", "Si", "C", "Si", "C", "Si", "C", "Si", "C", "Si", "C", "Si", "C", "Si", "C", "Si", "C", "Si", "Si", "Si", "Si", "Si", "C", "C", "C", "C", "C", "C", "C", "C", "C", "C", "Si", "Si", "Si", "Si", "Si", "Si", "Si", "Si", "Si", "C", "C", "Si", "C", "C", "C", "Au", "Au", "Cu", "Cu", "Cu", "Au", "Cu", "Cu", "Au", "Au", "Cu", "Cu", "Cu", "Au", "Au", "Cu", "Au", "Au", "Cu", "Au", "Au", "Au", "Au", "Au", "Au", "Cu", "Cu", "Cu", "Cu", "Cu", "Au", "Au", "Au", "Au", "Au", "Cu", "Cu", "Cu", "Cu", "Cu"], "cartesian_positions_angstrom": [[-0.054, 5.716, -12.773], [-6.862, 8.931, -12.84], [-3.255, 5.974, -12.977], [1.011, 3.352, -12.656], [-5.915, 6.578, -12.715], [2.76, 5.332, -12.704], [-4.179, 8.632, -12.704], [-5.604, 11.29, -12.811], [-1.474, 7.978, -12.51], [-1.726, 3.557, -12.694], [-1.669, 5.672, -10.64], [-7.522, 10.371, -10.749], [-4.402, 10.262, -10.65], [-0.378, 3.264, -10.415], [-4.642, 5.534, -10.571], [-5.962, 8.132, -10.458], [1.22, 5.293, -10.435], [-5.857, 12.478, -10.339], [-3.216, 7.943, -10.338], [-3.066, 3.429, -10.38], [-6.145, 11.965, -8.406], [-3.095, 3.224, -8.379], [-4.628, 10.951, -8.398], [-3.095, 7.57, -8.379], [1.546, 2.269, -8.402], [-6.149, 7.566, -8.363], [-4.617, 6.565, -8.366], [-1.57, 2.212, -8.373], [-0.027, 3.204, -8.413], [-1.553, 6.597, -8.391], [0.003, 0.02, -6.938], [-3.088, 8.71, -6.934], [-7.693, 9.796, -6.937], [-6.161, 8.73, -6.929], [-1.546, 5.418, -6.93], [1.528, 5.409, -6.904], [-0.013, 4.345, -6.951], [-4.621, 9.782, -6.926], [-3.085, 4.357, -6.934], [-4.626, 5.412, -6.904], [-4.621, 10.894, -5.386], [-6.159, 7.622, -5.388], [-1.541, 6.533, -5.389], [-3.081, 3.263, -5.383], [-4.62, 6.535, -5.381], [-3.083, 7.617, -5.384], [-7.697, 10.895, -5.389], [-6.156, 11.979, -5.388], [-1.543, 2.177, -5.382], [-0.005, 3.262, -5.389], [-6.157, 8.708, -3.848], [-4.618, 9.796, -3.848], [-3.079, 4.354, -3.848], [-1.539, 5.442, -3.848], [-3.079, 8.708, -3.848], [-4.618, 5.442, -3.848], [-9.236, 8.708, -3.848], [-7.696, 9.796, -3.848], [0.0, 4.354, -3.848], [1.539, 5.442, -3.848], [-4.618, 10.884, -2.309], [-6.157, 7.619, -2.309], [-1.539, 6.531, -2.309], [-3.079, 3.265, -2.309], [-4.618, 6.531, -2.309], [-3.079, 7.619, -2.309], [-7.696, 10.884, -2.309], [-6.157, 11.973, -2.309], [-1.539, 2.177, -2.309], [0.0, 3.265, -2.309], [-6.157, 8.708, -0.77], [-4.618, 9.796, -0.77], [-3.079, 4.354, -0.77], [-1.539, 5.442, -0.77], [-3.079, 8.708, -0.77], [-4.618, 5.442, -0.77], [-9.236, 8.708, -0.77], [-7.696, 9.796, -0.77], [0.0, 4.354, -0.77], [1.539, 5.442, -0.77], [-4.618, 10.884, 0.77], [-6.157, 7.619, 0.77], [-1.539, 6.531, 0.77], [-3.079, 3.265, 0.77], [-4.618, 6.531, 0.77], [-3.079, 7.619, 0.77], [-7.696, 10.884, 0.77], [-6.157, 11.973, 0.77], [-1.539, 2.177, 0.77], [0.0, 3.265, 0.77], [-6.157, 8.708, 2.309], [-4.618, 9.796, 2.309], [-3.079, 4.354, 2.309], [-1.539, 5.442, 2.309], [-3.079, 8.708, 2.309], [-4.618, 5.442, 2.309], [-9.236, 8.708, 2.309], [-7.696, 9.796, 2.309], [0.0, 4.354, 2.309], [1.539, 5.442, 2.309], [-4.618, 10.884, 3.848], [-6.157, 7.619, 3.848], [-1.539, 6.531, 3.848], [-3.079, 3.265, 3.848], [-4.618, 6.531, 3.848], [-3.079, 7.619, 3.848], [-7.696, 10.884, 3.848], [-6.157, 11.973, 3.848], [-1.539, 2.177, 3.848], [0.0, 3.265, 3.848], [-6.158, 8.706, 5.391], [-4.619, 9.794, 5.39], [-3.081, 4.351, 5.397], [-1.542, 5.442, 5.394], [-3.08, 8.704, 5.395], [-4.62, 5.439, 5.39], [-9.236, 8.708, 5.39], [-7.697, 9.796, 5.39], [-0.001, 4.357, 5.389], [1.539, 5.444, 5.389], [1.536, 2.186, 6.926], [-1.539, 2.188, 6.926], [-4.619, 10.889, 6.927], [-4.622, 6.529, 6.93], [-1.545, 6.531, 6.94], [-0.001, 3.274, 6.926], [-6.159, 11.974, 6.928], [-6.158, 7.618, 6.928], [-3.082, 3.264, 6.94], [-3.084, 7.615, 6.938], [-7.701, 9.778, 8.462], [-4.619, 9.775, 8.465], [1.542, 5.436, 8.462], [-4.625, 5.409, 8.466], [-1.549, 5.421, 8.48], [0.002, 4.375, 8.477], [-0.004, 0.013, 8.477], [-6.16, 8.72, 8.476], [-3.085, 4.35, 8.504], [-3.086, 8.703, 8.498], [1.534, 2.245, 9.921], [-4.617, 10.959, 9.913], [-1.526, 2.261, 9.919], [-4.634, 6.591, 9.916], [-6.16, 7.586, 9.922], [-6.161, 11.927, 9.919], [-1.555, 6.577, 9.968], [0.011, 3.25, 9.928], [-3.094, 7.567, 9.96], [-3.091, 3.206, 9.966], [-1.668, 5.526, 12.178], [-4.723, 5.445, 12.056], [0.203, 3.665, 11.876], [-6.169, 12.237, 11.895], [-6.076, 7.868, 11.904], [-7.62, 9.949, 12.164], [-3.284, 7.764, 11.984], [-0.04, 7.718, 11.984], [-4.614, 10.072, 12.168], [-1.297, 1.403, 12.144], [-2.347, 6.903, 14.3], [-1.05, 3.725, 14.138], [-4.704, 12.118, 14.072], [1.68, 3.557, 14.197], [-4.995, 7.231, 14.256], [-3.263, 9.243, 14.271], [-3.584, 4.514, 14.458], [0.264, 6.099, 14.371], [0.113, 1.354, 14.387], [-6.057, 9.818, 14.534], [-1.494, 5.43, 16.39], [-2.374, 8.26, 16.6], [-3.8, 10.792, 16.346], [-7.976, 9.039, 16.496], [-0.038, 2.94, 16.493], [-4.099, 6.188, 16.536], [-5.214, 8.518, 16.636], [-6.57, 11.348, 16.546], [1.527, 5.102, 16.52], [0.268, 7.445, 16.62], [-3.07, 4.834, 18.606], [-3.992, 7.69, 18.822], [-5.376, 10.217, 18.677], [-6.613, 12.795, 18.75], [1.507, 6.692, 18.848], [-2.638, 9.989, 18.662], [-6.873, 8.008, 18.717], [-8.076, 10.537, 18.631], [-0.183, 4.633, 18.547], [-1.371, 6.932, 18.696]]}}, {"contact_face": "(110)", "contact_strains_percent": [-0.6, -5.2], "area_angstrom2": 53.6, "formula": "C56Au28Cu28Si56", "electron_barrier_eV": 0.86, "hole_barrier_eV": 1.36, "interface_energy_J_per_m2": 2.02, "k_mesh": [6, 4, 1], "largest_force_eV_per_angstrom": 0.089, "relaxation_settled": true, "thickest_mixed_layer_angstrom": 0.0, "contact_atoms": 56, "contact_atoms_over_3.6_angstrom_from_the_semiconductors": 40, "structure_from_the_learned_potential": {"lattice_angstrom": [[3.079, 4.354, 0.0], [-9.236, 4.354, 0.0], [1.355, -2.035, 37.44]], "species": ["Cu", "Au", "Cu", "Au", "Cu", "Cu", "Au", "Au", "Au", "Au", "Au", "Au", "Cu", "Cu", "Cu", "Cu", "C", "C", "Si", "C", "Si", "C", "Si", "Si", "Si", "Si", "Si", "Si", "C", "C", "C", "C", "Si", "C", "Si", "C", "Si", "C", "Si", "C", "Si", "C", "Si", "C", "Si", "C", "Si", "C", "Si", "C", "Si", "C", "Si", "C", "Si", "C", "Si", "C", "Si", "C", "Si", "C", "Si", "C", "Si", "C", "Si", "C", "Si", "C", "Si", "C", "Si", "C", "Si", "C", "Si", "C", "Si", "C", "Si", "C", "Si", "C", "Si", "C", "Si", "C", "Si", "C", "Si", "C", "Si", "C", "Si", "C", "C", "Si", "Si", "Si", "C", "C", "C", "Si", "C", "Si", "C", "C", "Si", "Si", "Si", "C", "C", "C", "C", "C", "Si", "Si", "Si", "Si", "Si", "Si", "Si", "Si", "C", "C", "C", "C", "Au", "Cu", "Cu", "Cu", "Au", "Cu", "Au", "Au", "Cu", "Au", "Au", "Au", "Cu", "Au", "Cu", "Cu", "Au", "Au", "Au", "Au", "Cu", "Cu", "Cu", "Cu", "Au", "Au", "Au", "Au", "Cu", "Cu", "Cu", "Cu", "Au", "Au", "Au", "Au", "Cu", "Cu", "Cu", "Cu"], "cartesian_positions_angstrom": [[0.029, 5.817, -12.872], [-6.353, 5.082, -12.944], [-3.805, 4.372, -12.813], [-2.467, 6.732, -12.885], [0.068, 1.254, -12.894], [-5.059, 7.466, -12.723], [-1.394, 3.551, -12.635], [1.568, 3.515, -12.705], [-4.617, 5.724, -10.711], [-1.524, 1.33, -10.687], [-1.514, 5.548, -10.575], [-7.737, 5.578, -10.609], [-6.083, 3.543, -10.451], [-3.153, 3.518, -10.442], [0.1, 3.522, -10.389], [-6.245, 7.874, -10.414], [-6.154, 3.256, -8.45], [-3.085, 3.253, -8.437], [-4.612, 6.611, -8.401], [-6.159, 7.591, -8.428], [-4.618, 2.254, -8.387], [0.0, 3.246, -8.414], [-1.545, 2.261, -8.39], [1.534, 2.245, -8.377], [-6.153, 4.359, -6.964], [-3.078, 4.365, -6.961], [-0.0, 0.007, -6.959], [-0.003, 4.366, -6.948], [-4.617, 5.432, -6.936], [-1.543, 5.433, -6.918], [-1.539, 1.074, -6.93], [-7.693, 5.421, -6.921], [-4.618, 6.531, -5.389], [-6.162, 3.272, -5.393], [-1.543, 6.538, -5.383], [-3.086, 3.277, -5.392], [-7.696, 6.532, -5.385], [-6.157, 7.623, -5.394], [-1.548, 2.184, -5.388], [-0.002, 3.266, -5.385], [-6.157, 4.354, -3.848], [-4.618, 5.442, -3.848], [-3.079, 4.354, -3.848], [-1.539, 5.442, -3.848], [-9.236, 4.354, -3.848], [-7.696, 5.442, -3.848], [0.0, 4.354, -3.848], [-1.539, 1.088, -3.848], [-4.618, 6.531, -2.309], [-6.157, 3.265, -2.309], [-4.618, 2.177, -2.309], [-3.079, 3.265, -2.309], [-7.696, 6.531, -2.309], [-6.157, 7.619, -2.309], [-1.539, 2.177, -2.309], [0.0, 3.265, -2.309], [-6.157, 4.354, -0.77], [-4.618, 5.442, -0.77], [-3.079, 4.354, -0.77], [-1.539, 5.442, -0.77], [-6.157, 8.708, -0.77], [-7.696, 5.442, -0.77], [0.0, 4.354, -0.77], [-1.539, 1.088, -0.77], [-4.618, 6.531, 0.77], [-6.157, 3.265, 0.77], [-4.618, 2.177, 0.77], [-3.079, 3.265, 0.77], [-7.696, 6.531, 0.77], [-6.157, 7.619, 0.77], [-1.539, 2.177, 0.77], [0.0, 3.265, 0.77], [-6.157, 4.354, 2.309], [-4.618, 5.442, 2.309], [-3.079, 4.354, 2.309], [-1.539, 5.442, 2.309], [-9.236, 4.354, 2.309], [-7.696, 5.442, 2.309], [0.0, 4.354, 2.309], [-1.539, 1.088, 2.309], [-4.618, 6.531, 3.848], [-6.157, 3.265, 3.848], [-4.618, 2.177, 3.848], [-3.079, 3.265, 3.848], [-7.696, 6.531, 3.848], [-6.157, 7.619, 3.848], [-1.539, 2.177, 3.848], [0.0, 3.265, 3.848], [-6.16, 4.355, 5.389], [-4.621, 5.443, 5.39], [-3.081, 4.355, 5.392], [-1.544, 5.446, 5.388], [-9.243, 4.355, 5.391], [-7.702, 5.438, 5.385], [-0.006, 4.358, 5.387], [-1.546, 1.091, 5.39], [-0.007, 3.266, 6.92], [-1.547, 2.182, 6.934], [1.528, 2.174, 6.93], [-4.626, 2.179, 6.934], [-6.165, 7.609, 6.923], [-6.166, 3.266, 6.925], [-3.088, 3.268, 6.931], [-4.622, 6.529, 6.938], [-1.538, 1.09, 8.469], [0.001, 4.358, 8.458], [-1.539, 5.444, 8.471], [-7.705, 5.439, 8.466], [-3.08, 4.358, 8.473], [-0.004, -0.005, 8.463], [-6.165, 4.354, 8.461], [-4.624, 5.44, 8.483], [0.004, 3.261, 9.994], [-6.159, 3.233, 9.984], [-3.071, 3.253, 10.011], [-6.159, 7.591, 10.001], [-1.53, 2.191, 10.032], [-4.611, 2.182, 10.034], [1.533, 2.182, 10.03], [-4.624, 6.521, 10.055], [0.011, 4.44, 11.454], [-0.012, 0.075, 11.458], [-6.193, 4.39, 11.455], [-3.052, 4.422, 11.485], [-1.537, 1.082, 11.504], [-7.705, 5.408, 11.489], [-1.525, 5.442, 11.527], [-4.626, 5.372, 11.527], [-3.55, 7.247, 13.437], [-1.289, 5.924, 13.472], [-1.498, 1.365, 13.514], [-7.704, 5.546, 13.492], [0.096, 3.451, 13.664], [-5.026, 5.1, 13.53], [-6.281, 7.749, 13.692], [-2.807, 3.634, 13.803], [-7.711, 3.612, 15.847], [-4.989, 3.099, 15.695], [0.091, 1.598, 15.781], [-6.234, 5.805, 15.752], [-3.624, 5.437, 15.742], [-1.14, 4.562, 15.957], [-2.457, 2.139, 15.924], [1.596, 3.894, 15.936], [-3.363, 3.754, 17.945], [-4.502, 6.447, 18.062], [-7.516, 6.628, 18.112], [0.775, 5.089, 18.156], [-6.154, 4.26, 17.934], [-5.87, 8.743, 17.958], [-0.849, 2.931, 17.964], [-1.851, 5.956, 18.033], [-5.257, 3.089, 20.156], [-6.087, 5.884, 20.388], [-0.208, 1.599, 20.122], [-1.021, 4.452, 20.243], [-7.824, 3.805, 20.135], [1.524, 3.662, 20.41], [-2.725, 2.413, 20.199], [-3.54, 5.143, 20.208], [-3.957, 6.692, 22.355], [-7.986, 5.211, 22.413], [1.249, 5.392, 22.408], [-2.878, 3.855, 22.459], [-6.524, 7.457, 22.552], [-0.181, 3.181, 22.528], [-1.342, 6.059, 22.283], [-5.447, 4.51, 22.473]]}, "structure_relaxed_in_r2scan": {"lattice_angstrom": [[3.079, 4.354, 0.0], [-9.236, 4.354, 0.0], [1.366, -2.042, 37.374]], "species": ["Cu", "Au", "Cu", "Au", "Cu", "Cu", "Au", "Au", "Au", "Au", "Au", "Au", "Cu", "Cu", "Cu", "Cu", "C", "C", "Si", "C", "Si", "C", "Si", "Si", "Si", "Si", "Si", "Si", "C", "C", "C", "C", "Si", "C", "Si", "C", "Si", "C", "Si", "C", "Si", "C", "Si", "C", "Si", "C", "Si", "C", "Si", "C", "Si", "C", "Si", "C", "Si", "C", "Si", "C", "Si", "C", "Si", "C", "Si", "C", "Si", "C", "Si", "C", "Si", "C", "Si", "C", "Si", "C", "Si", "C", "Si", "C", "Si", "C", "Si", "C", "Si", "C", "Si", "C", "Si", "C", "Si", "C", "Si", "C", "Si", "C", "Si", "C", "C", "Si", "Si", "Si", "C", "C", "C", "Si", "C", "Si", "C", "C", "Si", "Si", "Si", "C", "C", "C", "C", "C", "Si", "Si", "Si", "Si", "Si", "Si", "Si", "Si", "C", "C", "C", "C", "Au", "Cu", "Cu", "Cu", "Au", "Cu", "Au", "Au", "Cu", "Au", "Au", "Au", "Cu", "Au", "Cu", "Cu", "Au", "Au", "Au", "Au", "Cu", "Cu", "Cu", "Cu", "Au", "Au", "Au", "Au", "Cu", "Cu", "Cu", "Cu", "Au", "Au", "Au", "Au", "Cu", "Cu", "Cu", "Cu"], "cartesian_positions_angstrom": [[0.041, 5.808, -12.834], [-6.362, 5.071, -12.901], [-3.851, 4.3, -12.776], [-2.496, 6.674, -12.855], [0.029, 1.222, -12.842], [-5.072, 7.466, -12.696], [-1.401, 3.562, -12.581], [1.543, 3.472, -12.649], [-4.603, 5.727, -10.686], [-1.525, 1.316, -10.65], [-1.495, 5.555, -10.542], [-7.753, 5.548, -10.569], [-6.054, 3.542, -10.418], [-3.129, 3.519, -10.399], [0.09, 3.507, -10.342], [-6.257, 7.84, -10.375], [-6.15, 3.24, -8.418], [-3.076, 3.237, -8.402], [-4.608, 6.608, -8.403], [-6.159, 7.57, -8.394], [-4.612, 2.255, -8.38], [0.002, 3.229, -8.374], [-1.54, 2.256, -8.388], [1.534, 2.238, -8.375], [-6.153, 4.365, -6.951], [-3.075, 4.369, -6.945], [-0.002, 0.007, -6.944], [0.0, 4.37, -6.934], [-4.614, 5.43, -6.936], [-1.538, 5.431, -6.919], [-1.538, 1.074, -6.929], [-7.696, 5.417, -6.919], [-4.616, 6.539, -5.391], [-6.155, 3.271, -5.393], [-1.538, 6.54, -5.384], [-3.078, 3.271, -5.391], [-7.696, 6.536, -5.385], [-6.157, 7.62, -5.39], [-1.538, 2.186, -5.388], [0.001, 3.268, -5.385], [-6.157, 4.354, -3.848], [-4.618, 5.442, -3.848], [-3.079, 4.354, -3.848], [-1.539, 5.442, -3.848], [-9.236, 4.354, -3.848], [-7.696, 5.442, -3.848], [0.0, 4.354, -3.848], [-1.539, 1.088, -3.848], [-4.618, 6.531, -2.309], [-6.157, 3.265, -2.309], [-4.618, 2.177, -2.309], [-3.079, 3.265, -2.309], [-7.696, 6.531, -2.309], [-6.157, 7.619, -2.309], [-1.539, 2.177, -2.309], [0.0, 3.265, -2.309], [-6.157, 4.354, -0.77], [-4.618, 5.442, -0.77], [-3.079, 4.354, -0.77], [-1.539, 5.442, -0.77], [-6.157, 8.708, -0.77], [-7.696, 5.442, -0.77], [0.0, 4.354, -0.77], [-1.539, 1.088, -0.77], [-4.618, 6.531, 0.77], [-6.157, 3.265, 0.77], [-4.618, 2.177, 0.77], [-3.079, 3.265, 0.77], [-7.696, 6.531, 0.77], [-6.157, 7.619, 0.77], [-1.539, 2.177, 0.77], [0.0, 3.265, 0.77], [-6.157, 4.354, 2.309], [-4.618, 5.442, 2.309], [-3.079, 4.354, 2.309], [-1.539, 5.442, 2.309], [-9.236, 4.354, 2.309], [-7.696, 5.442, 2.309], [0.0, 4.354, 2.309], [-1.539, 1.088, 2.309], [-4.618, 6.531, 3.848], [-6.157, 3.265, 3.848], [-4.618, 2.177, 3.848], [-3.079, 3.265, 3.848], [-7.696, 6.531, 3.848], [-6.157, 7.619, 3.848], [-1.539, 2.177, 3.848], [0.0, 3.265, 3.848], [-6.16, 4.352, 5.388], [-4.62, 5.44, 5.389], [-3.079, 4.353, 5.391], [-1.541, 5.442, 5.389], [-9.237, 4.354, 5.39], [-7.698, 5.442, 5.388], [-0.001, 4.355, 5.389], [-1.54, 1.089, 5.39], [-0.001, 3.268, 6.931], [-1.539, 2.178, 6.932], [1.537, 2.176, 6.93], [-4.621, 2.176, 6.932], [-6.16, 7.619, 6.934], [-6.162, 3.261, 6.926], [-3.081, 3.265, 6.934], [-4.622, 6.526, 6.933], [-1.54, 1.095, 8.474], [-0.002, 4.366, 8.468], [-1.541, 5.445, 8.472], [-7.702, 5.445, 8.468], [-3.082, 4.361, 8.473], [-0.003, 0.006, 8.474], [-6.167, 4.352, 8.462], [-4.628, 5.435, 8.472], [-0.006, 3.262, 10.008], [-6.176, 3.227, 9.985], [-3.082, 3.254, 10.014], [-6.165, 7.598, 10.016], [-1.543, 2.198, 10.026], [-4.624, 2.19, 10.026], [1.528, 2.192, 10.022], [-4.637, 6.517, 10.035], [-0.003, 4.444, 11.468], [-0.017, 0.08, 11.468], [-6.194, 4.39, 11.446], [-3.076, 4.422, 11.485], [-1.546, 1.073, 11.485], [-7.713, 5.403, 11.457], [-1.544, 5.428, 11.499], [-4.643, 5.362, 11.488], [-3.379, 7.498, 13.53], [-1.379, 5.818, 13.477], [-1.538, 1.371, 13.492], [-7.694, 5.608, 13.45], [0.064, 3.441, 13.666], [-4.917, 5.417, 13.479], [-6.236, 7.797, 13.703], [-2.942, 3.605, 13.786], [-7.705, 3.586, 15.88], [-4.96, 3.065, 15.831], [0.098, 1.526, 15.748], [-6.226, 5.776, 15.717], [-3.623, 5.442, 15.714], [-1.156, 4.557, 15.94], [-2.428, 2.124, 15.904], [1.549, 3.851, 15.916], [-3.341, 3.739, 17.985], [-4.504, 6.42, 18.051], [-7.518, 6.637, 18.053], [0.784, 5.087, 18.138], [-6.17, 4.27, 17.986], [-5.863, 8.728, 17.961], [-0.84, 2.924, 17.942], [-1.847, 5.924, 18.065], [-5.236, 3.07, 20.173], [-6.136, 5.847, 20.344], [-0.156, 1.612, 20.113], [-1.026, 4.433, 20.227], [-7.854, 3.746, 20.151], [1.578, 3.685, 20.33], [-2.702, 2.362, 20.216], [-3.56, 5.156, 20.224], [-3.93, 6.716, 22.341], [-7.988, 5.159, 22.411], [1.292, 5.353, 22.391], [-2.858, 3.84, 22.443], [-6.533, 7.398, 22.514], [-0.13, 3.135, 22.474], [-1.305, 6.035, 22.279], [-5.407, 4.549, 22.458]]}}], "run_times": ["structure search with the learned potential PET-MAD, 5 runs (76 to 190 atoms): 448 to 782 s each on 16 vCPUs (AMD EPYC).", "r²SCAN relaxation in our DFT code, 4 runs (76 to 190 atoms): 118 to 592 s each on 16 vCPUs (Intel Xeon).", "r²SCAN single point in our DFT code (76 atoms): 339 s on 16 vCPUs (Intel Xeon).", "r²SCAN single point in our DFT code, 3 runs (114 to 190 atoms): 193 to 454 s each on 16 vCPUs (Intel Xeon)."]}